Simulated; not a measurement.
{"film": "amorphous Ga–Zn oxide (Ga:Zn = 5:1)", "defect": "one added H", "method": "Plane-wave PAW DFT in VASP 6.6.1, with the potentials In_d, Ga_d_GW, Zn, O and H, at 450 eV, in a periodic amorphous cell of about 72 metal atoms, made self-consistent at the one k-point (¼, ¼, ¼). Each run begins with a rough one in PBEsol, which in a charged cell gives a BRMIX warning, as it starts from neutral atoms. Every run is a single point at a structure that r²SCAN relaxed in our DFT code, in a cell that a learned potential had quenched. A defect's structure is a minimum from a search about one site. It needn't be the lowest there, nor its charge the stable one. The cell has one defect for about 100 O, and a uniform background cancels any charge. Its O are matched to the perfect film's by the least movement, which also names any vacant site, and a distance from the defect is from the nearest of that site and its H. r²SCAN and LAK are meta-GGAs, and HSE06 is a screened hybrid. A shift is a core electron's binding energy, as XPS sees it, less its element's mean in the perfect cell. An initial-state shift has no hole, and is that of the depth of r²SCAN's 1s level, for the metals too. A shift with the hole comes from the cost in total energy of taking an electron from one atom's O 1s, In 3d, Ga 2p or Zn 2p shell and out of the cell, while the valence electrons relax, without spin, and the atoms and the other core electrons are held. That cost less the 1s level's depth is set against its mean over eight O, or two atoms of that metal, drawn at random from the perfect cell, and the difference is added to the initial-state shift. A defect's cell is aligned with the perfect one on the levels of the half of the atoms that lie furthest from the defect. The atoms described are any hydroxyl's O, the nearest metal to any H on metal and, where electrons are trapped, the nearby metal or pair of metals whose spheres gain most s electrons in r²SCAN. Beside an H, those must also match the metals that hold the electrons in our DFT code. If that leaves no O or no metal, the most changed one is added, which is that within 4 Å whose 1s level the defect moves most, up or down. In, Ga and Zn count as bonded to O within 2.65, 2.35 and 2.5 Å, and to H within 2.45, 2.2 and 2.25, and H to O within 1.3.", "film's_making": "The film is modelled by 8 cubic, periodic and stoichiometric cells of 174 atoms, with no surface and no hydrogen of their own. A learned potential cooled each from a melt, at 10 K/ps from 1,900 to 700 K, at no pressure. r²SCAN relaxed the cells to zero pressure, though a cube keeps a shear stress of about 1 GPa, and aged them: it put a vacancy (neutral, and +2) or a proton at each O, or a hydride beside each metal atom, relaxed, undid that and relaxed again, and kept any form that was over 0.04 eV lower with no O–O or metal–metal bond. A wider search can still find lower ones. A sputtered or ALD film isn't made so, and its structure may differ.", "known_errors": "An initial-state shift can have the wrong sign beside a defect: in our first 450 or so defects, r²SCAN's hole added 0.4 to 1.0 eV at a hydroxyl, and took 0.3 to 1.0 eV from a metal with trapped electrons, 0.2 ± 0.1 from a hydride's metal and 0.1 ± 0.2 from an O beside a vacancy. Beside a charged defect that was alone, with no free carriers, the shifts would be roughly 0.2 eV higher for each positive charge and lower for each negative one, which can be 100% of them, and that isn't added. The few drawn atoms leave the zero of the shifts with a hole unsure by about 0.04 eV, or 8% of a shift of 0.5 eV. In five defects' cells, a cutoff of 600 eV or four k-points moved r²SCAN's shifts by at most 0.01 eV, or 2% of their mean size. Between gases, such shifts were within about 5% of those of PySCF with all electrons, though each metal had only two or three gases. No larger cell was tried, and no second code has repeated a film.", "lab_check": "Against hydroxyls' measured O 1s shifts in eight crystalline hydroxides and oxyhydroxides, r²SCAN's were 14% (0.16 eV) off on average, mostly too small, which passes our bar of 25%. LAK's and HSE06's were 12% off. In amorphous InGaZnO₄, ZnGa₂O₄ and ZnAl₂O₄, seven separations of O 1s from a metal's line, less the same in that metal's own oxide, were 92% (0.23 eV) off in r²SCAN, which misses that bar, though the sources themselves scatter by 0.1 to 0.3 eV. The shifts of metal–metal bonds in GaSe and InSe had the right sign and were 33% too small, but are too few for a test. No shift at a vacancy or a hydride was checked.", "series": "XPS shifts: added H atoms in amorphous Ga–Zn oxide (Ga:Zn = 5:1)", "cell": {"name": "cell 1, site 154", "atoms_with_no_defect": "Ga60 Zn12 O102", "side_Å": 12.77, "film's_density_g/cm³": 5.2}, "charge": "−1", "hydrogen_is": "a hydroxyl", "atoms_within_4_Å_of_the_defect_or_described_below,_by_their_numbers_in_this_cell,_xyz_in_Å": "H 174: 0.00 0.00 0.00; O 109: -0.17 0.09 -0.96; O 152: 1.18 0.41 1.59; Ga 21: 1.15 -0.82 -1.94; Ga 27: -1.04 1.83 -1.44; Ga 44: 1.15 2.17 0.90; O 83: -0.50 2.57 0.24; O 130: 0.46 -2.73 0.19; Ga 37: 2.71 -0.12 0.71; Zn 70: -0.01 -0.77 2.73; O 95: 2.60 -1.09 -0.88; O 114: 2.46 1.69 -0.30; O 96: -3.09 0.30 -0.21; O 154: -1.44 -2.13 2.26; O 115: -1.78 0.71 -2.85; Ga 47: -2.88 -0.44 -1.91; Ga 53: -1.20 -3.35 0.86; O 102: 0.57 -2.40 -2.72; O 165: 1.57 0.31 -3.31; Ga 59: -1.24 1.22 3.27; O 148: 2.77 -1.82 1.68; O 128: 0.17 2.83 -2.43; O 77: -2.37 -2.18 -2.19", "about_this_form": ["In r²SCAN this form's highest filled level lies over the conduction edge or within 0.3 eV of it, so in a larger cell the band may take its electrons.", "Its H is bonded as at charge +1, and metals nearby trap the two further electrons. Except in Ga-rich films with no In, such forms nearly always lie over their site's form at +1 in HSE06, even with the Fermi level at the conduction edge.", "The film doesn't go back once this defect is undone, so its changes include a lasting rearrangement."], "atoms": [{"line": "O 1s of atom 109", "is": "a hydroxyl's O", "neighbours_(and_how_many_O_each_metal_has)": "Ga at 1.88 Å (4 O), Ga at 2.00 Å (5 O); H at 0.975 Å", "from_the_defect_Å": 0.97, "in_the_perfect_film": "Ga at 1.85 Å (4 O), Ga at 1.94 Å (5 O), Zn at 2.12 Å (4 O)", "moved_from_there_Å": 0.42, "initial-state_shift_in_r²SCAN_eV": 0.96, "of_which_the_change_from_the_perfect_film_eV": 0.94, "shift_with_the_hole_eV": {"r²SCAN": 1.57, "LAK": 1.69, "HSE06": 1.58}}, {"line": "Ga 2p of atom 59", "is": "a metal with a share of the trapped electrons", "neighbours": "O at 1.94, 2.00 and 2.02 Å; nearest metal Zn at 2.40 Å", "from_the_defect_Å": 3.71, "in_the_perfect_film": "O at 1.81, 1.85, 1.85 and 1.96 Å; nearest metal Zn at 3.00 Å", "moved_from_there_Å": 2.91, "s_electrons_gained_in_r²SCAN": 0.22, "initial-state_shift_in_r²SCAN_eV": -0.39, "of_which_the_change_from_the_perfect_film_eV": -0.54, "shift_with_the_hole_eV": {"r²SCAN": -1.01, "LAK": -1.06, "HSE06": -1.12}}, {"line": "Zn 2p of atom 70", "is": "a metal with a share of the trapped electrons", "neighbours": "O at 2.03, 2.03 and 2.04 Å; nearest metal Ga at 2.40 Å", "from_the_defect_Å": 2.83, "in_the_perfect_film": "O at 2.01, 2.02, 2.12 and 2.15 Å; nearest metal Ga at 3.05 Å", "moved_from_there_Å": 1.79, "s_electrons_gained_in_r²SCAN": 0.1, "initial-state_shift_in_r²SCAN_eV": 0.36, "of_which_the_change_from_the_perfect_film_eV": -0.19, "shift_with_the_hole_eV": {"r²SCAN": -0.29, "LAK": -0.32, "HSE06": -0.38}}], "other_atoms_within_4_Å": {"columns": "the atom (and its neighbours), its distance from the defect in Å, its initial-state shift in r²SCAN, and the change in that from the perfect film, in eV", "rows": ["O 152 (Ga2Zn, was Ga3Zn) 2.02 -0.16 -1.10", "Ga 21 (4 O) 2.40 0.21 0.02", "Ga 27 (5 O) 2.55 0.04 0.20", "Ga 44 (4 O) 2.62 -0.26 -0.41", "O 83 (Ga2Zn) 2.63 -0.02 0.11", "O 130 (Ga3) 2.77 -0.27 0.04", "Ga 37 (5 O) 2.80 -0.31 -0.38", "O 95 (Ga3) 2.96 -0.09 -0.48", "O 114 (Ga3) 3.00 -0.43 -0.48", "O 96 (Ga3) 3.11 0.48 0.05", "O 154 (Ga2Zn) 3.42 -0.15 -0.07", "O 115 (Ga3) 3.44 -0.19 0.08", "Ga 47 (4 O) 3.49 0.12 0.10", "Ga 53 (5 O) 3.66 0.27 0.14", "O 102 (Ga2Zn2) 3.67 0.64 0.27", "O 165 (Ga3) 3.68 0.38 0.14", "O 148 (Ga3) 3.72 0.01 0.20", "O 128 (Ga3) 3.74 0.34 0.06", "O 77 (Ga2Zn) 3.89 0.28 0.08"]}, "initial-state_shifts_in_r²SCAN_of_the_cell's_101_O_other_than_a_hydroxyl's": {"mean_change_from_the_perfect_film_of_the_13_within_4_Å_eV": -0.08, "greatest_eV": {"here": 0.81, "at_the_same_sites_in_the_perfect_film": 0.94}, "number_over_+0.8_eV": {"here": 1, "at_the_same_sites_in_the_perfect_film": 3}}, "rough_addition_to_the_shifts_beside_the_defect_if_it_were_alone,_with_no_background_or_free_carriers,_as_a_point_charge_in_the_film's_calculated_static_permittivity_eV": -0.24, "mean_seconds_for_one_hole_on_16_vCPUs,_with_the_last_two_starting_from_r²SCAN's_orbitals": {"the start in PBEsol": 306, "r²SCAN": 410, "LAK": 390, "HSE06": 3447}, "run_times": ["r²SCAN ground state, with core levels and field gradients, in VASP, 2 runs (174 to 175 atoms): 551 to 831 s each on 16 vCPUs (AMD EPYC, Intel Xeon).", "single points with a core hole in r²SCAN, then LAK, then HSE06, in VASP, 3 runs (175 atoms): 3,837 to 4,969 s each on 16 vCPUs (AMD EPYC).", "LAK ground state, with core levels and field gradients, in VASP (175 atoms): 920 s on 16 vCPUs (AMD EPYC).", "HSE06 ground state, with core levels and field gradients, in VASP (175 atoms): 3,300 s on 16 vCPUs (Intel Xeon)."]}